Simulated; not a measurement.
{"formula": "RbCdBr3", "space_group": "Pnma", "property": "effective masses", "method": {"name": "r²SCAN+rVV10 without spin–orbit coupling or phonons, as the bare bands' conductivity masses, averaged over each edge's carriers at 300 K", "program": "The DFT code and BoltzTraP2 26.3.1", "known_error": "In our tests against HSE06 with spin–orbit coupling, r²SCAN's mean masses were 8% off for the electrons of 12 semiconductors and 13% off for the holes of nine, which were mostly too light."}, "notes": ["A carrier's mass is the harmonic mean over directions.", "The distance to the next band is the least at one k-point, among the states within 0.1 eV of the edge.", "Coordinates of k are in the reciprocal axes of the conventional cell.", "The remaining notes are on the crystal's structure and ground state.", "The gap of a halide in r²SCAN+rVV10 is typically 25 to 35% too narrow, by our tests."], "caution": "The crystal's structure or ground state is in some doubt; see the notes after the results.", "values": {"electron_mass_mₑ": 0.36, "electron_masses_by_direction_mₑ": {"along b": 0.3, "along c": 0.38, "along a": 0.41}, "electron_density_of_states_mass_mₑ": 0.35, "effective_density_of_conduction_states_at_300_K_per_cm3": 5.2e+18, "conduction_bottom_at": "Γ", "distance_to_the_next_conduction_band_eV": 0.48, "hole_mass_mₑ": 2.5, "hole_masses_by_direction_mₑ": {"along a": 1.5, "along b": 2.1, "along c": 14}, "hole_density_of_states_mass_mₑ": 6.0, "effective_density_of_valence_states_at_300_K_per_cm3": 3.7e+20, "valence_top_at": "near k = (0, 0.17, 0.5)", "distance_to_the_next_valence_band_eV": 0.0}, "structure": {"cell": {"a": 9.397, "b": 4.197, "c": 15.585}, "sites": [["Rb", "4c", 0.0719, 0.25, 0.1733], ["Cd", "4c", 0.3358, 0.25, 0.9433], ["Br", "4c", 0.2133, 0.25, 0.7893], ["Br", "4c", 0.3324, 0.25, 0.5047], ["Br", "4c", 0.4722, 0.25, 0.1031]], "relaxed_in": "r²SCAN+rVV10", "starting_structure": "a calculated one from the Materials Project"}, "ground_state": {"method": "r²SCAN+rVV10", "program": "dft", "energy_above_hull_meV_per_atom": 0, "magnetic_order": "none"}, "notes_on_the_results": {"notes": ["Two bands meet at the valence top.", "The remaining notes are on the crystal's structure and ground state.", "Learned potentials relaxed some other structures of this formula and put them higher, and DFT didn't calculate them, so one may still be lower."]}, "run_times": {"this_property": ["r²SCAN+rVV10 single point with band energies, 6 runs (20 atoms, 16 k-points): from 11 s (bands at 24 k-points) to 39 s (bands at 320 k-points) on 16 vCPUs (AMD EPYC), summing to 2.6 min.", "r²SCAN+rVV10 single point with band energies (20 atoms, 16 k-points, bands at 1 k-point): 12 s on 4 vCPUs (AMD EPYC).", "BoltzTraP2, band interpolation and Boltzmann transport (20 atoms, 14 bands, 478 irreducible k-points): 13 s on 4 vCPUs (AMD EPYC).", "Together these used 43 vCPU-minutes."]}}